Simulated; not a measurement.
{"film": "amorphous Ga–Zn oxide (Ga:Zn = 2:1)", "defect": "an oxygen vacancy", "method": "Plane-wave PAW DFT in VASP 6.6.1, with the potentials In_d, Ga_d_GW, Zn, O and H, at 450 eV, in a periodic amorphous cell of about 72 metal atoms, made self-consistent at the one k-point (¼, ¼, ¼). Each run begins with a rough one in PBEsol, which in a charged cell gives a BRMIX warning, as it starts from neutral atoms. Every run is a single point at a structure that r²SCAN relaxed in our DFT code, in a cell that a learned potential had quenched. A defect's structure is a minimum from a search about one site. It needn't be the lowest there, nor its charge the stable one. The cell has one defect for about 100 O, and a uniform background cancels any charge. Its O are matched to the perfect film's by the least movement, which also names any vacant site, and a distance from the defect is from the nearest of that site and its H. r²SCAN and LAK are meta-GGAs, and HSE06 is a screened hybrid. A hyperfine coupling, as ESR or ENDOR sees it, is between the cell's one unpaired electron and a nucleus, with the atoms at rest, scalar relativity and no spin–orbit coupling. It has an isotropic (Fermi contact) part and a dipolar one, and its principal values include both. The core's polarisation is included for O, and left out for the metals. The nuclear g-factors are 5.586 for ¹H, −0.758 for ¹⁷O, 1.231 for ¹¹⁵In, 1.344 for ⁶⁹Ga and 0.350 for ⁶⁷Zn, from PySCF's table. An atom's spin is that within its own sphere, so the atoms' spins add up to less than one, and H's small sphere holds only about 37% of a neutral H atom's. The spread is the share of the atoms over which the spin lies, by the participation ratio of their spins' sizes. The pattern's standard deviation is that in field of all the ESR lines together, resolved splittings included, from the couplings of all the cell's In, Ga and H, taken as those isotopes, over all directions, at a g of 2 and in a much greater field. It isn't one line's width, and where one nucleus gives most of it, ESR may see separate lines. In, Ga and Zn count as bonded to O within 2.65, 2.35 and 2.5 Å, and to H within 2.45, 2.2 and 2.25, and H to O within 1.3.", "film's_making": "The film is modelled by 8 cubic, periodic and stoichiometric cells of 168 atoms, with no surface and no hydrogen of their own. A learned potential cooled each from a melt, at 10 K/ps from 1,900 to 700 K, at no pressure. r²SCAN relaxed the cells to zero pressure, though a cube keeps a shear stress of about 1 GPa, and aged them: it put a vacancy (neutral, and +2) or a proton at each O, or a hydride beside each metal atom, relaxed, undid that and relaxed again, and kept any form that was over 0.04 eV lower with no O–O or metal–metal bond. A wider search can still find lower ones. A sputtered or ALD film isn't made so, and its structure may differ.", "known_errors": "Such a form is almost never the stable one, and many sites have none. Of about 2,100, 99% lay over the mean of the two neighbouring charges in HSE06, and a neutral H atom by 1.7 to 3.2 eV. In eight small radicals in r²SCAN, each element's largest principal values were on average within 3% of those of PySCF with all electrons. In another, whose spin lies in a p orbital of O, r²SCAN's isotropic part there was 50% too large, and HSE06's 4%. At a Zn with spin in its d shell, the core's term that is left out can exceed the isotropic coupling. In six defects' cells in r²SCAN, four k-points moved the largest isotropic coupling by at most 3%, though in three the gap closed, so a larger cell, which wasn't tried, might not hold the electron so. LAK's and HSE06's values are at r²SCAN's structure, and would differ at their own. No second code has repeated a film.", "lab_check": "Against the largest principal values at ten nuclei, of interstitial Zn in ZnSe, H in CaF₂, muonium in MgO and the radicals ZnH, GaO and InO, HSE06's median miss was 5%, with eight within 30%, which passes our bars of 15% and three quarters. r²SCAN's was 5%, and LAK's 6%. But the only Ga and In among them, in GaO and InO, were 46 and 68% too small in HSE06, 30 and 44% in r²SCAN, and 10 and 12% in LAK. We found no measured coupling of a vacancy, or in a film.", "series": "Hyperfine couplings: oxygen vacancies in amorphous Ga–Zn oxide (Ga:Zn = 2:1)", "cell": {"name": "cell 3, site 101", "atoms_with_no_defect": "Ga48 Zn24 O96", "side_Å": 12.69, "film's_density_g/cm³": 5.08}, "charge": "+1", "metals_about_the_vacant_site_in_the_perfect_film": "Ga3", "atoms_within_4_Å_of_the_defect_or_described_below,_by_their_numbers_in_this_cell,_xyz_in_Å": "the vacant site: 0.00 0.00 0.00; Ga 7: 0.75 -1.38 0.44; O 87: -0.71 -1.61 -0.67; Ga 31: 1.49 1.43 0.53; Ga 0: -1.02 -0.28 -1.94; O 78: 1.81 1.15 -1.43; O 73: 2.21 -1.65 -0.72; O 89: -1.29 1.58 -2.01; O 98: 0.46 1.81 2.19; O 76: -1.80 2.18 0.83; O 108: 0.45 -0.72 -2.92; Ga 15: 2.16 -0.53 -2.22; O 130: 0.85 3.10 -0.09; O 123: -1.41 -0.59 2.83; O 95: 0.39 -2.86 1.43; Zn 52: -2.53 0.80 2.02; O 79: 3.10 0.95 1.28; Zn 65: 0.49 2.71 -2.14; Ga 37: -2.57 2.28 -0.81; O 131: -3.49 -0.42 0.73; O 105: -2.85 -0.75 -2.11; Ga 3: -0.42 3.39 1.24; Zn 55: -0.12 0.37 3.76; Ga 20: -0.98 -3.37 -1.42; Ga 36: 3.45 -3.04 -0.62", "electrons": "one more than O²⁻, OH⁻, H⁻ and H₂ need", "spin's_spread": {"r²SCAN": 0.036, "LAK": 0.037, "HSE06": 0.032}, "atom_with_the_most_spin_in_its_sphere": {"r²SCAN": "Ga 7", "LAK": "Ga 7", "HSE06": "Ga 7"}, "nuclei,_which_are_any_H_and_the_atoms_with_the_most_spin_or_contact_density": [{"nucleus": "⁶⁹Ga of atom 7", "neighbours": "O at 1.82, 1.85 and 1.88 Å; nearest metal Ga at 2.91 Å", "from_the_defect_Å": 1.63, "in_the_perfect_film": "O at 1.80, 1.80, 1.85 and 1.85 Å; nearest metal Ga at 3.06 Å", "moved_from_there_Å": 0.25, "spin_in_s,_p_and_d": {"r²SCAN": "0.113 0.123 0.005", "LAK": "0.115 0.120 0.003", "HSE06": "0.117 0.126 0.007"}, "isotropic_coupling_MHz": {"r²SCAN": 2179, "LAK": 2233, "HSE06": 2216}, "principal_values_MHz": {"r²SCAN": [2101, 2102, 2333], "LAK": [2152, 2153, 2395], "HSE06": [2135, 2137, 2376]}}, {"nucleus": "⁶⁹Ga of atom 31", "neighbours": "O at 1.83, 1.90, 2.00 and 2.00 Å; nearest metal Ga at 2.83 Å", "from_the_defect_Å": 2.13, "in_the_perfect_film": "O at 1.85, 1.88, 1.97, 2.02 and 2.03 Å; nearest metal Ga at 2.82 Å", "moved_from_there_Å": 0.23, "spin_in_s,_p_and_d": {"r²SCAN": "0.014 0.034 0.014", "LAK": "0.013 0.032 0.013", "HSE06": "0.015 0.037 0.014"}, "isotropic_coupling_MHz": {"r²SCAN": 253, "LAK": 234, "HSE06": 270}, "principal_values_MHz": {"r²SCAN": [225, 225, 310], "LAK": [203, 204, 296], "HSE06": [240, 241, 329]}}, {"nucleus": "¹⁷O of atom 73", "neighbours_(and_how_many_O_each_metal_has)": "Ga at 1.86 Å (5 O), Ga at 1.87 Å (4 O), Ga at 1.88 Å (3 O)", "from_the_defect_Å": 2.85, "in_the_perfect_film": "Ga at 1.84 Å (5 O), Ga at 1.85 Å (4 O), Ga at 1.86 Å (4 O)", "moved_from_there_Å": 0.11, "spin_in_s,_p_and_d": {"r²SCAN": "0.006 0.053 0.000", "LAK": "0.006 0.055 0.000", "HSE06": "0.006 0.051 0.000"}, "isotropic_coupling_MHz": {"r²SCAN": -52.4, "LAK": -54.8, "HSE06": -53.2}, "principal_values_MHz": {"r²SCAN": [-41.2, -41.5, -74.5], "LAK": [-43.9, -44.3, -76.3], "HSE06": [-42.2, -42.5, -74.8]}}, {"nucleus": "¹⁷O of atom 98", "neighbours_(and_how_many_O_each_metal_has)": "Ga at 1.92 Å (4 O), Ga at 2.00 Å (4 O), Ga at 2.05 Å (5 O), Zn at 2.20 Å (4 O)", "from_the_defect_Å": 2.88, "in_the_perfect_film": "Ga at 1.91 Å (4 O), Ga at 2.03 Å (5 O), Zn at 2.06 Å (4 O), Ga at 2.10 Å (5 O)", "moved_from_there_Å": 0.07, "spin_in_s,_p_and_d": {"r²SCAN": "0.004 0.047 0.000", "LAK": "0.004 0.050 0.000", "HSE06": "0.004 0.044 0.000"}, "isotropic_coupling_MHz": {"r²SCAN": -31.2, "LAK": -34.0, "HSE06": -30.3}, "principal_values_MHz": {"r²SCAN": [-21.7, -21.8, -50.1], "LAK": [-24.5, -24.7, -52.9], "HSE06": [-21.3, -21.3, -48.3]}}, {"nucleus": "⁶⁹Ga of atom 20", "neighbours": "O at 1.83, 1.85, 1.88 and 1.93 Å; nearest metal Zn at 2.92 Å", "from_the_defect_Å": 3.78, "in_the_perfect_film": "O at 1.83, 1.84, 1.87 and 1.94 Å; nearest metal Zn at 2.83 Å", "moved_from_there_Å": 0.45, "spin_in_s,_p_and_d": {"r²SCAN": "0.003 0.004 0.001", "LAK": "0.002 0.004 0.001", "HSE06": "0.002 0.004 0.001"}, "isotropic_coupling_MHz": {"r²SCAN": 48.5, "LAK": 44.4, "HSE06": 41.5}, "principal_values_MHz": {"r²SCAN": [45.4, 45.6, 54.6], "LAK": [41.0, 41.2, 51.0], "HSE06": [38.5, 38.7, 47.3]}}, {"nucleus": "⁶⁹Ga of atom 36", "neighbours": "O at 1.84, 1.85, 1.86, 1.99 and 2.16 Å; nearest metal Zn at 2.98 Å", "from_the_defect_Å": 4.64, "in_the_perfect_film": "O at 1.82, 1.84, 1.86, 1.98 and 2.22 Å; nearest metal Zn at 2.97 Å", "moved_from_there_Å": 0.07, "spin_in_s,_p_and_d": {"r²SCAN": "0.002 0.002 0.001", "LAK": "0.002 0.002 0.001", "HSE06": "0.002 0.002 0.001"}, "isotropic_coupling_MHz": {"r²SCAN": 33.5, "LAK": 30.5, "HSE06": 32.2}, "principal_values_MHz": {"r²SCAN": [31.1, 31.6, 37.7], "LAK": [28.2, 28.5, 34.8], "HSE06": [29.9, 30.3, 36.4]}}], "ESR_pattern's_standard_deviation_mT": {"whole": {"r²SCAN": 87.8, "LAK": 89.9, "HSE06": 89.3}, "without_the_nucleus_that_adds_most": {"r²SCAN": 10.6, "LAK": 9.8, "HSE06": 11.1}}, "run_times": ["r²SCAN single point with spin, and hyperfine couplings, in VASP (167 atoms): 1,434 s on 16 vCPUs (AMD EPYC).", "LAK single point with spin, and hyperfine couplings, in VASP (167 atoms): 1,444 s on 16 vCPUs (Intel Xeon).", "HSE06 single point with spin, and hyperfine couplings, in VASP (167 atoms): 3,920 s on 32 vCPUs (AMD EPYC)."]}